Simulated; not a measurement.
{"formula": "C15H11FO", "space_group": "Cc", "property": "electric field gradients and quadrupole couplings", "method": {"name": "r²SCAN+rVV10", "program": "dft", "known_error": "In our tests on 74 crystals, 83 quadrupole couplings of various elements lay typically 10% from the measured ones, and within 25% four times in five, though small ones can be far off."}, "notes": ["The gradients are for atoms at rest. Vzz is the tensor's principal value of largest size. A coupling is the size of eQVzz/h, for the isotope's tabulated quadrupole moment Q (Stone, IAEA, INDC(NDS)-0833, 2021). A site's number counts its element's sites in the structure's order.", "Our tests had no ²H. Where water or a CH₃, NH₃ or NH₄ group turns, a measured coupling is an average, and can be far smaller.", "The remaining notes are on the crystal's structure and ground state.", "In a crystal of molecules, the gap in r²SCAN+rVV10 was typically 35 to 45% narrower than by G₀W₀ in our tests."], "values": {"sites": {"C1": {"Vzz_1e21_V_per_m2": 2.51, "asymmetry": 0.28}, "C2": {"Vzz_1e21_V_per_m2": 3.02, "asymmetry": 0.08}, "C3": {"Vzz_1e21_V_per_m2": -4.57, "asymmetry": 0.76}, "C4": {"Vzz_1e21_V_per_m2": 2.26, "asymmetry": 0.25}, "C5": {"Vzz_1e21_V_per_m2": 3.24, "asymmetry": 0.16}, "C6": {"Vzz_1e21_V_per_m2": 2.99, "asymmetry": 0.13}, "C7": {"Vzz_1e21_V_per_m2": 2.96, "asymmetry": 0.09}, "C8": {"Vzz_1e21_V_per_m2": 3.56, "asymmetry": 0.09}, "C9": {"Vzz_1e21_V_per_m2": 3.31, "asymmetry": 0.08}, "C10": {"Vzz_1e21_V_per_m2": 2.58, "asymmetry": 0.33}, "C11": {"Vzz_1e21_V_per_m2": 4.55, "asymmetry": 0.18}, "C12": {"Vzz_1e21_V_per_m2": 2.44, "asymmetry": 0.43}, "C13": {"Vzz_1e21_V_per_m2": 4.03, "asymmetry": 0.35}, "C14": {"Vzz_1e21_V_per_m2": 3.44, "asymmetry": 0.14}, "C15": {"Vzz_1e21_V_per_m2": 2.5, "asymmetry": 0.18}, "H1": {"Vzz_1e21_V_per_m2": 2.84, "asymmetry": 0.07, "isotope": "2H", "quadrupole_coupling_size_MHz": 0.196, "highest_NQR_line_MHz": 0.151}, "H2": {"Vzz_1e21_V_per_m2": 2.89, "asymmetry": 0.07, "isotope": "2H", "quadrupole_coupling_size_MHz": 0.2, "highest_NQR_line_MHz": 0.154}, "H3": {"Vzz_1e21_V_per_m2": 2.9, "asymmetry": 0.05, "isotope": "2H", "quadrupole_coupling_size_MHz": 0.201, "highest_NQR_line_MHz": 0.153}, "H4": {"Vzz_1e21_V_per_m2": 2.86, "asymmetry": 0.05, "isotope": "2H", "quadrupole_coupling_size_MHz": 0.198, "highest_NQR_line_MHz": 0.151}, "H5": {"Vzz_1e21_V_per_m2": 2.88, "asymmetry": 0.06, "isotope": "2H", "quadrupole_coupling_size_MHz": 0.199, "highest_NQR_line_MHz": 0.152}, "H6": {"Vzz_1e21_V_per_m2": 2.83, "asymmetry": 0.03, "isotope": "2H", "quadrupole_coupling_size_MHz": 0.196, "highest_NQR_line_MHz": 0.148}, "H7": {"Vzz_1e21_V_per_m2": 2.88, "asymmetry": 0.06, "isotope": "2H", "quadrupole_coupling_size_MHz": 0.199, "highest_NQR_line_MHz": 0.152}, "H8": {"Vzz_1e21_V_per_m2": 2.86, "asymmetry": 0.09, "isotope": "2H", "quadrupole_coupling_size_MHz": 0.198, "highest_NQR_line_MHz": 0.153}, "H9": {"Vzz_1e21_V_per_m2": 2.77, "asymmetry": 0.07, "isotope": "2H", "quadrupole_coupling_size_MHz": 0.191, "highest_NQR_line_MHz": 0.147}, "H10": {"Vzz_1e21_V_per_m2": 2.77, "asymmetry": 0.03, "isotope": "2H", "quadrupole_coupling_size_MHz": 0.192, "highest_NQR_line_MHz": 0.145}, "H11": {"Vzz_1e21_V_per_m2": 2.87, "asymmetry": 0.06, "isotope": "2H", "quadrupole_coupling_size_MHz": 0.198, "highest_NQR_line_MHz": 0.151}, "O": {"Vzz_1e21_V_per_m2": -17.3, "asymmetry": 0.14, "Vzz_axis": "at 90° to its shortest bond (to C)", "isotope": "17O", "quadrupole_coupling_size_MHz": 10.7, "highest_NQR_line_MHz": 3.21}, "F": {"Vzz_1e21_V_per_m2": 27.2, "asymmetry": 0.21}}}, "structure": {"cell": {"a": 24.689, "b": 5.624, "c": 7.518, "beta": 94.04}, "sites": [["C", "4a", 0, 0.0077, 0], ["C", "4a", 0.0202, 0.44, 0.1722], ["C", "4a", 0.0519, 0.0735, 0.0633], ["C", "4a", 0.0632, 0.2871, 0.1494], ["C", "4a", 0.1729, 0.268, 0.8656], ["C", "4a", 0.194, 0.4532, 0.9723], ["C", "4a", 0.205, 0.0724, 0.8319], ["C", "4a", 0.247, 0.4415, 0.0462], ["C", "4a", 0.2581, 0.0603, 0.9063], ["C", "4a", 0.2796, 0.2447, 0.0143], ["C", "4a", 0.3356, 0.2406, 0.1026], ["C", "4a", 0.3723, 0.0439, 0.0643], ["C", "4a", 0.4241, 0.0525, 0.1326], ["C", "4a", 0.4574, 0.3387, 0.5249], ["C", "4a", 0.4669, 0.1185, 0.6096], ["H", "4a", 0.0275, 0.3917, 0.7403], ["H", "4a", 0.1044, 0.3295, 0.1977], ["H", "4a", 0.1314, 0.2757, 0.8084], ["H", "4a", 0.1692, 0.3933, 0.4981], ["H", "4a", 0.189, 0.0709, 0.2473], ["H", "4a", 0.2639, 0.4174, 0.6311], ["H", "4a", 0.282, 0.0959, 0.3811], ["H", "4a", 0.3577, 0.1029, 0.4809], ["H", "4a", 0.4166, 0.3902, 0.4772], ["H", "4a", 0.4358, 0.2088, 0.2108], ["H", "4a", 0.4935, 0.3386, 0.9333], ["O", "4a", 0.3501, 0.3998, 0.2082], ["F", "4a", 0.0931, 0.0794, 0.5414]], "relaxed_in": "r²SCAN+rVV10", "starting_structure": "a measured one from the Crystallography Open Database"}, "ground_state": {"method": "r²SCAN+rVV10", "program": "dft", "energy_above_hull_meV_per_atom": 218, "magnetic_order": "none"}, "notes_on_the_results": {"notes": ["Among the atoms of O, Vzz lies along 2 different directions.", "By Löwdin's projections, O's p orbital along the axis of Vzz holds 1.85 electrons, and the two across it 1.45 each on average. These counts move charge from anions to cations, so they compare only between sites with like neighbours, and to about 0.03 electron. In our tests such counts followed large changes of a gradient, but not always those of about 10%."]}, "run_times": {"this_property": ["r²SCAN+rVV10 single point with electric field gradients (56 atoms, 80 k-points): 21 s on 16 vCPUs (AMD EPYC).", "r²SCAN+rVV10 single point (56 atoms, 80 k-points): 33 s on 16 vCPUs (AMD EPYC).", "Together these used 14 vCPU-minutes."]}}